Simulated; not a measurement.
{"material": "amorphous Zr₀.₈Y₀.₂O₁.₉ on 4H-SiC", "family": "amorphous insulators on GaN and silicon carbide", "design": {"channel": "4H-SiC", "host": "Zr", "guest": "Y", "share": 0.2, "nitrogen": 0}, "what": "one periodic stack of amorphous Zr₀.₈Y₀.₂O₁.₉ and 4H-SiC(0001), with two interfaces", "formula": "Y6Zr24C120H24O69Si120", "method": "Quenched from the melt with the learned potential PET-MAD, and partly relaxed in r²SCAN with the channel's inner planes held. The barriers use this stack's line-up, HSE06 edges for the channel, and dielectric-dependent PBE0 edges for the vibrating glass. The channel is two mirrored halves, whose backs are capped with hydrogen and face each other across a gap.", "check_against_measurements": {"summary": "Barriers for holes were compared with 18 photoemission values from three groups, mostly of simple oxides on GaN. A change of insulator within one group's values was 0.63 eV off, against 1.03 eV for predicting no change, but among the metal oxides alone it was hardly better than predicting no change. Barriers for electrons failed the same check (1.6 eV off, no better than no change), and oxynitrides, the interface's own dipole and the other properties are unchecked.", "properties": {"barrier for holes": {"bar": "missed, with an error in a change of 0.63 eV, where 0.5 was allowed and predicting no change gives 1.03", "least_change_taken_as_resolved": "0.65 eV"}}, "failed": {"barrier for electrons": "an error in a change of 1.63 eV, against a bar of 0.50 and 1.60 for predicting no change"}}, "known_limit": "Against 12 measured cases on GaN and SiC, ten of this method's conduction edges were within about 0.8 eV, as often high as low. MgO's was about 3 eV too low, and that of an oxide of Al and Ti 1.5 eV too high. So a change in the barrier for electrons between insulators was no better than predicting none.", "caveats": ["By our own rule, a cell is partly crystallised if its cations' strongest Bragg peak is over half a perfect crystal's. Glassy ones have 0.15 to 0.4 of it, and some lie between.", "The hybrid's gaps of these glasses can miss those of real films by about 2 eV either way. Silica's is 9.9 eV against a measured 8.9 (Afanas'ev and Stesmans, 2000), and MgO's barriers on GaN are 2.3 eV for holes and 0.1 for electrons, against a measured 1.2 and 2.8 (Supardan and colleagues, 2019)."], "quench_ps": 13.8, "partly_crystallised": false, "strongest_bragg_peak_of_the_cations": 0.352, "barriers_ev": {"electrons": 0.417, "holes": 2.04}, "r2scan_gap_at_one_k_point_ev": 2.78, "largest_force_left_ev_angstrom": 0.039, "structure_from_learned_potential": {"lattice_angstrom": [[9.228, 5.328, 0.0], [-9.228, 5.328, 0.0], [0.0, 0.0, 43.401]], "sites_fractional": [["Si", 0.0003, 0.5036, 0.6313], ["Si", 0.1658, 0.8353, 0.6329], ["Si", 0.0011, 0.0059, 0.6315], ["Si", 0.1663, 0.3402, 0.6323], ["Si", 0.3343, 0.6728, 0.6304], ["Si", 0.3394, 0.1745, 0.6344], ["Si", 0.4999, 0.5052, 0.632], ["Si", 0.6653, 0.8384, 0.6308], ["Si", 0.5063, 0.0096, 0.6313], ["Si", 0.669, 0.3378, 0.6308], ["Si", 0.8327, 0.6743, 0.6303], ["Si", 0.8333, 0.1698, 0.6307], ["C", 0.1661, 0.6706, 0.6171], ["C", 0.3337, 0.004, 0.6191], ["C", 0.1707, 0.1728, 0.6191], ["C", 0.3341, 0.5045, 0.6172], ["C", 0.5013, 0.8399, 0.6166], ["C", 0.5008, 0.3383, 0.6174], ["C", 0.6652, 0.6711, 0.617], ["C", 0.8336, 0.0028, 0.6166], ["C", 0.6693, 0.1725, 0.6158], ["C", 0.8351, 0.5067, 0.6172], ["C", 0.0025, 0.8387, 0.6171], ["C", 0.9998, 0.3372, 0.6169], ["Si", 0.1663, 0.6674, 0.5735], ["Si", 0.333, 0.0008, 0.5743], ["Si", 0.1679, 0.1679, 0.5743], ["Si", 0.3334, 0.5004, 0.5736], ["Si", 0.5004, 0.8347, 0.5733], ["Si", 0.4995, 0.3338, 0.5738], ["Si", 0.6661, 0.6671, 0.5733], ["Si", 0.8332, 0.0003, 0.5733], ["Si", 0.667, 0.1675, 0.573], ["Si", 0.8336, 0.501, 0.5734], ["Si", 0.0008, 0.8343, 0.5735], ["Si", 0.9999, 0.334, 0.5735], ["C", 0.1667, 0.5, 0.559], ["C", 0.3333, 0.8333, 0.559], ["C", 0.1667, 1.0, 0.559], ["C", 0.3333, 0.3333, 0.559], ["C", 0.5, 0.6667, 0.559], ["C", 0.5, 0.1667, 0.559], ["C", 0.6667, 0.5, 0.559], ["C", 0.8333, 0.8333, 0.559], ["C", 0.6667, 1.0, 0.559], ["C", 0.8333, 0.3333, 0.559], ["C", 0.0, 0.6667, 0.559], ["C", 0.0, 0.1667, 0.559], ["Si", 0.1667, 0.5, 0.5154], ["Si", 0.3333, 0.8333, 0.5154], ["Si", 0.1667, 1.0, 0.5154], ["Si", 0.3333, 0.3333, 0.5154], ["Si", 0.5, 0.6667, 0.5154], ["Si", 0.5, 0.1667, 0.5154], ["Si", 0.6667, 0.5, 0.5154], ["Si", 0.8333, 0.8333, 0.5154], ["Si", 0.6667, 1.0, 0.5154], ["Si", 0.8333, 0.3333, 0.5154], ["Si", 0.0, 0.6667, 0.5154], ["Si", 0.0, 0.1667, 0.5154], ["C", 0.1667, 0.6667, 0.5009], ["C", 0.3333, 0.0, 0.5009], ["C", 0.1667, 0.1667, 0.5009], ["C", 0.3333, 0.5, 0.5009], ["C", 0.5, 0.8333, 0.5009], ["C", 0.5, 0.3333, 0.5009], ["C", 0.6667, 0.6667, 0.5009], ["C", 0.8333, 0.0, 0.5009], ["C", 0.6667, 0.1667, 0.5009], ["C", 0.8333, 0.5, 0.5009], ["C", 0.0, 0.8333, 0.5009], ["C", 0.0, 0.3333, 0.5009], ["Si", 0.1667, 0.6667, 0.4574], ["Si", 0.3333, 0.0, 0.4574], ["Si", 0.1667, 0.1667, 0.4574], ["Si", 0.3333, 0.5, 0.4574], ["Si", 0.5, 0.8333, 0.4574], ["Si", 0.5, 0.3333, 0.4574], ["Si", 0.6667, 0.6667, 0.4574], ["Si", 0.8333, 0.0, 0.4574], ["Si", 0.6667, 0.1667, 0.4574], ["Si", 0.8333, 0.5, 0.4574], ["Si", 0.0, 0.8333, 0.4574], ["Si", 0.0, 0.3333, 0.4574], ["C", 1.0, 0.5, 0.443], ["C", 0.1667, 0.8333, 0.443], ["C", 0.0, 0.0, 0.443], ["C", 0.1667, 0.3333, 0.443], ["C", 0.3333, 0.6667, 0.443], ["C", 0.3333, 0.1667, 0.443], ["C", 0.5, 0.5, 0.443], ["C", 0.6667, 0.8333, 0.443], ["C", 0.5, 1.0, 0.443], ["C", 0.6667, 0.3333, 0.443], ["C", 0.8333, 0.6667, 0.443], ["C", 0.8333, 0.1667, 0.443], ["Si", 1.0, 0.5, 0.3994], ["Si", 0.1667, 0.8333, 0.3994], ["Si", 0.0, 0.0, 0.3994], ["Si", 0.1667, 0.3333, 0.3994], ["Si", 0.3333, 0.6667, 0.3994], ["Si", 0.3333, 0.1667, 0.3994], ["Si", 0.5, 0.5, 0.3994], ["Si", 0.6667, 0.8333, 0.3994], ["Si", 0.5, 1.0, 0.3994], ["Si", 0.6667, 0.3333, 0.3994], ["Si", 0.8333, 0.6667, 0.3994], ["Si", 0.8333, 0.1667, 0.3994], ["C", 0.1667, 0.6667, 0.3848], ["C", 0.3333, 0.0, 0.3848], ["C", 0.1667, 0.1667, 0.3848], ["C", 0.3333, 0.5, 0.3848], ["C", 0.5, 0.8333, 0.3848], ["C", 0.5, 0.3333, 0.3848], ["C", 0.6667, 0.6667, 0.3848], ["C", 0.8333, 0.0, 0.3848], ["C", 0.6667, 0.1667, 0.3848], ["C", 0.8333, 0.5, 0.3848], ["C", 0.0, 0.8333, 0.3848], ["C", 0.0, 0.3333, 0.3848], ["H", 0.1667, 0.6667, 0.3602], ["H", 0.3333, 0.0, 0.3602], ["H", 0.1667, 0.1667, 0.3602], ["H", 0.3333, 0.5, 0.3602], ["H", 0.5, 0.8333, 0.3602], ["H", 0.5, 0.3333, 0.3602], ["H", 0.6667, 0.6667, 0.3602], ["H", 0.8333, 0.0, 0.3602], ["H", 0.6667, 0.1667, 0.3602], ["H", 0.8333, 0.5, 0.3602], ["H", 0.0, 0.8333, 0.3602], ["H", 0.0, 0.3333, 0.3602], ["Si", 0.003, 0.5002, 0.0004], ["Si", 0.1665, 0.8368, 0.0001], ["Si", 0.9996, 0.0021, 0.0017], ["Si", 0.1688, 0.3328, 1.0], ["Si", 0.3353, 0.67, 0.0009], ["Si", 0.3343, 0.168, 0.999], ["Si", 0.5038, 0.5059, 0.999], ["Si", 0.6684, 0.8351, 0.0008], ["Si", 0.5017, 0.0029, 0.9987], ["Si", 0.6685, 0.3364, 0.9988], ["Si", 0.8356, 0.6698, 0.0012], ["Si", 0.8354, 0.1707, 0.9989], ["C", 0.1673, 0.6696, 0.0142], ["C", 0.3353, 0.0022, 0.0139], ["C", 0.1694, 0.1675, 0.0148], ["C", 0.3357, 0.5027, 0.0141], ["C", 0.5009, 0.8371, 0.0144], ["C", 0.5015, 0.3358, 0.0129], ["C", 0.6683, 0.6685, 0.0153], ["C", 0.834, 0.0044, 0.0147], ["C", 0.6674, 0.1695, 0.0133], ["C", 0.8347, 0.5002, 0.0141], ["C", 0.0016, 0.8356, 0.0152], ["C", 0.0018, 0.3337, 0.0145], ["Si", 0.1666, 0.6672, 0.058], ["Si", 0.3338, 0.0005, 0.0577], ["Si", 0.1675, 0.1669, 0.0581], ["Si", 0.334, 0.5006, 0.0577], ["Si", 0.5001, 0.8342, 0.0579], ["Si", 0.5003, 0.3337, 0.0573], ["Si", 0.6666, 0.6668, 0.0582], ["Si", 0.8334, 0.0012, 0.058], ["Si", 0.6667, 0.1671, 0.0575], ["Si", 0.8331, 0.4994, 0.0578], ["Si", 0.0004, 0.8337, 0.0584], ["Si", 0.0001, 0.333, 0.0579], ["C", 0.1667, 0.5, 0.0724], ["C", 0.3333, 0.8333, 0.0724], ["C", 0.1667, 1.0, 0.0724], ["C", 0.3333, 0.3333, 0.0724], ["C", 0.5, 0.6667, 0.0724], ["C", 0.5, 0.1667, 0.0724], ["C", 0.6667, 0.5, 0.0724], ["C", 0.8333, 0.8333, 0.0724], ["C", 0.6667, 1.0, 0.0724], ["C", 0.8333, 0.3333, 0.0724], ["C", 0.0, 0.6667, 0.0724], ["C", 0.0, 0.1667, 0.0724], ["Si", 0.1667, 0.5, 0.116], ["Si", 0.3333, 0.8333, 0.116], ["Si", 0.1667, 1.0, 0.116], ["Si", 0.3333, 0.3333, 0.116], ["Si", 0.5, 0.6667, 0.116], ["Si", 0.5, 0.1667, 0.116], ["Si", 0.6667, 0.5, 0.116], ["Si", 0.8333, 0.8333, 0.116], ["Si", 0.6667, 1.0, 0.116], ["Si", 0.8333, 0.3333, 0.116], ["Si", 0.0, 0.6667, 0.116], ["Si", 0.0, 0.1667, 0.116], ["C", 0.1667, 0.6667, 0.1306], ["C", 0.3333, 0.0, 0.1306], ["C", 0.1667, 0.1667, 0.1306], ["C", 0.3333, 0.5, 0.1306], ["C", 0.5, 0.8333, 0.1306], ["C", 0.5, 0.3333, 0.1306], ["C", 0.6667, 0.6667, 0.1306], ["C", 0.8333, 0.0, 0.1306], ["C", 0.6667, 0.1667, 0.1306], ["C", 0.8333, 0.5, 0.1306], ["C", 0.0, 0.8333, 0.1306], ["C", 0.0, 0.3333, 0.1306], ["Si", 0.1667, 0.6667, 0.1741], ["Si", 0.3333, 0.0, 0.1741], ["Si", 0.1667, 0.1667, 0.1741], ["Si", 0.3333, 0.5, 0.1741], ["Si", 0.5, 0.8333, 0.1741], ["Si", 0.5, 0.3333, 0.1741], ["Si", 0.6667, 0.6667, 0.1741], ["Si", 0.8333, 0.0, 0.1741], ["Si", 0.6667, 0.1667, 0.1741], ["Si", 0.8333, 0.5, 0.1741], ["Si", 0.0, 0.8333, 0.1741], ["Si", 0.0, 0.3333, 0.1741], ["C", 1.0, 0.5, 0.1884], ["C", 0.1667, 0.8333, 0.1884], ["C", 0.0, 0.0, 0.1884], ["C", 0.1667, 0.3333, 0.1884], ["C", 0.3333, 0.6667, 0.1884], ["C", 0.3333, 0.1667, 0.1884], ["C", 0.5, 0.5, 0.1884], ["C", 0.6667, 0.8333, 0.1884], ["C", 0.5, 1.0, 0.1884], ["C", 0.6667, 0.3333, 0.1884], ["C", 0.8333, 0.6667, 0.1884], ["C", 0.8333, 0.1667, 0.1884], ["Si", 1.0, 0.5, 0.2321], ["Si", 0.1667, 0.8333, 0.2321], ["Si", 0.0, 0.0, 0.2321], ["Si", 0.1667, 0.3333, 0.2321], ["Si", 0.3333, 0.6667, 0.2321], ["Si", 0.3333, 0.1667, 0.2321], ["Si", 0.5, 0.5, 0.2321], ["Si", 0.6667, 0.8333, 0.2321], ["Si", 0.5, 1.0, 0.2321], ["Si", 0.6667, 0.3333, 0.2321], ["Si", 0.8333, 0.6667, 0.2321], ["Si", 0.8333, 0.1667, 0.2321], ["C", 0.1667, 0.6667, 0.2466], ["C", 0.3333, 0.0, 0.2466], ["C", 0.1667, 0.1667, 0.2466], ["C", 0.3333, 0.5, 0.2466], ["C", 0.5, 0.8333, 0.2466], ["C", 0.5, 0.3333, 0.2466], ["C", 0.6667, 0.6667, 0.2466], ["C", 0.8333, 0.0, 0.2466], ["C", 0.6667, 0.1667, 0.2466], ["C", 0.8333, 0.5, 0.2466], ["C", 0.0, 0.8333, 0.2466], ["C", 0.0, 0.3333, 0.2466], ["H", 0.1667, 0.6667, 0.2712], ["H", 0.3333, 0.0, 0.2712], ["H", 0.1667, 0.1667, 0.2712], ["H", 0.3333, 0.5, 0.2712], ["H", 0.5, 0.8333, 0.2712], ["H", 0.5, 0.3333, 0.2712], ["H", 0.6667, 0.6667, 0.2712], ["H", 0.8333, 0.0, 0.2712], ["H", 0.6667, 0.1667, 0.2712], ["H", 0.8333, 0.5, 0.2712], ["H", 0.0, 0.8333, 0.2712], ["H", 0.0, 0.3333, 0.2712], ["O", 0.5036, 0.5081, 0.6705], ["Zr", 0.9683, 0.6559, 0.6978], ["O", 0.6738, 0.1851, 0.9062], ["O", 0.3343, 0.1586, 0.9605], ["O", 0.728, 0.3868, 0.787], ["O", 0.9943, 0.2452, 0.8376], ["O", 0.2462, 0.2376, 0.7818], ["Zr", 0.496, 0.1924, 0.926], ["O", 0.6145, 0.6126, 0.8514], ["Zr", 0.0817, 0.1402, 0.8102], ["O", 0.4913, 0.9021, 0.7191], ["O", 0.002, 0.5112, 0.6696], ["O", 0.4979, 0.393, 0.8142], ["O", 0.8276, 0.1786, 0.9608], ["Y", 0.2414, 0.488, 0.9293], ["Zr", 0.0825, 0.41, 0.7056], ["O", 0.1194, 0.2883, 0.7338], ["Zr", 0.3227, 0.8242, 0.932], ["O", 0.0102, 0.5521, 0.7314], ["O", 0.6402, 0.7167, 0.7269], ["Zr", 0.7173, 0.5367, 0.817], ["O", 0.3215, 0.9979, 0.9119], ["O", 0.8364, 0.6686, 0.9639], ["Y", 0.345, 0.9946, 0.7022], ["Zr", 0.8415, 0.8326, 0.8701], ["O", 0.6694, 0.3392, 0.668], ["Zr", 0.8665, 0.3628, 0.9301], ["Zr", 0.5154, 0.7204, 0.8718], ["O", 0.7915, 0.9911, 0.7264], ["O", 0.3702, 0.5089, 0.8868], ["O", 0.7739, 0.6965, 0.7851], ["Y", 0.6396, 0.1899, 0.8516], ["O", 0.2165, 0.778, 0.7847], ["O", 0.9706, 0.8177, 0.7243], ["O", 0.4905, 0.8369, 0.9066], ["O", 0.9046, 0.0171, 0.9038], ["O", 0.0413, 0.5195, 0.8473], ["Zr", 0.2218, 0.0088, 0.8607], ["O", 0.5537, 0.8285, 0.7856], ["O", 0.1568, 0.8257, 0.672], ["O", 0.4554, 0.3718, 0.7398], ["O", 0.0036, 0.4887, 0.9627], ["O", 0.5234, 0.0274, 0.6687], ["Zr", 0.2947, 0.4114, 0.7557], ["O", 0.1742, 0.329, 0.9631], ["O", 0.1712, 0.8488, 0.9617], ["O", 0.4339, 0.1743, 0.8662], ["O", 0.6684, 0.8371, 0.9641], ["O", 0.6598, 0.8359, 0.6695], ["O", 0.5366, 0.3817, 0.9083], ["Zr", 0.7251, 0.8391, 0.767], ["Zr", 0.6883, 0.5692, 0.9319], ["O", 0.868, 0.2751, 0.7241], ["O", 0.2046, 0.1627, 0.9008], ["Y", 0.4334, 0.2025, 0.7794], ["O", 0.6894, 0.4002, 0.8531], ["O", 0.8347, 0.6921, 0.6684], ["Zr", 0.6929, 0.096, 0.7042], ["O", 0.1794, 0.6531, 0.9084], ["Zr", 0.5447, 0.3777, 0.6978], ["Zr", 0.0334, 0.6574, 0.8754], ["O", 0.0014, 0.0007, 0.9643], ["O", 0.5002, 0.0624, 0.8121], ["O", 0.0395, 0.855, 0.896], ["O", 0.6704, 0.3387, 0.9594], ["O", 0.1573, 0.3531, 0.6694], ["O", 0.2072, 0.0298, 0.8137], ["O", 0.8962, 0.6983, 0.8465], ["Zr", 0.794, 0.3932, 0.7442], ["O", 0.827, 0.1631, 0.6681], ["O", 0.4995, 0.0049, 0.96], ["O", 0.3304, 0.6756, 0.9627], ["O", 0.2833, 0.0251, 0.747], ["O", 0.0225, 0.0158, 0.8513], ["O", 0.7539, 0.5152, 0.7161], ["Zr", 0.4726, 0.7202, 0.7033], ["O", 0.0213, 0.3403, 0.9057], ["O", 0.6963, 0.7279, 0.9061], ["O", 0.2438, 0.3017, 0.8473], ["Y", 0.0918, 0.8783, 0.7717], ["O", 0.6999, 0.9001, 0.858], ["O", 0.9375, 0.9865, 0.7831], ["Zr", 0.1901, 0.4716, 0.8355], ["Zr", 0.1294, 0.9993, 0.9325], ["O", 0.294, 0.562, 0.7244], ["O", 0.3683, 0.6872, 0.8389], ["Zr", 0.3898, 0.844, 0.8069], ["O", 0.5942, 0.2129, 0.7262], ["O", 0.2227, 0.8299, 0.8545], ["O", 0.9876, 0.9996, 0.669], ["O", 0.5171, 0.5162, 0.9613], ["O", 0.2132, 0.472, 0.7923], ["O", 0.3402, 0.6826, 0.6676], ["Y", 0.7081, 0.9811, 0.9288], ["Zr", 0.4623, 0.3871, 0.8619], ["O", 0.364, 0.1856, 0.673], ["Zr", 0.8382, 0.8687, 0.6982], ["Zr", 0.0462, 0.1898, 0.8805], ["O", 0.8576, 0.5285, 0.9093]]}, "structure_after_r2scan": {"lattice_angstrom": [[9.228, 5.328, 0.0], [-9.228, 5.328, 0.0], [0.0, 0.0, 43.401]], "sites_fractional": [["Si", 0.0008, 0.5005, 0.631], ["Si", 0.1651, 0.8313, 0.6325], ["Si", 0.0008, 0.0027, 0.6315], ["Si", 0.1668, 0.3374, 0.6318], ["Si", 0.3347, 0.6697, 0.6308], ["Si", 0.3395, 0.1711, 0.6342], ["Si", 0.5002, 0.5025, 0.6319], ["Si", 0.6663, 0.8358, 0.6311], ["Si", 0.5073, 0.0065, 0.6309], ["Si", 0.6695, 0.3354, 0.6304], ["Si", 0.8335, 0.671, 0.6304], ["Si", 0.8341, 0.1676, 0.6307], ["C", 0.1671, 0.6678, 0.6171], ["C", 0.334, 0.001, 0.6191], ["C", 0.1706, 0.1698, 0.619], ["C", 0.3348, 0.5024, 0.6171], ["C", 0.5016, 0.8368, 0.6168], ["C", 0.5011, 0.336, 0.6174], ["C", 0.666, 0.6687, 0.6171], ["C", 0.8339, 0.0008, 0.6167], ["C", 0.67, 0.1704, 0.6157], ["C", 0.8356, 0.5041, 0.617], ["C", 0.0023, 0.8362, 0.617], ["C", 0.0001, 0.3346, 0.6167], ["Si", 0.1666, 0.6669, 0.5735], ["Si", 0.333, 0.0001, 0.5743], ["Si", 0.1679, 0.1673, 0.5743], ["Si", 0.3336, 0.5001, 0.5736], ["Si", 0.5005, 0.834, 0.5734], ["Si", 0.4995, 0.3335, 0.5738], ["Si", 0.6662, 0.6668, 0.5734], ["Si", 0.8331, 0.9999, 0.5734], ["Si", 0.6673, 0.1672, 0.573], ["Si", 0.8338, 0.5007, 0.5734], ["Si", 0.0007, 0.8338, 0.5735], ["Si", 0.9998, 0.3335, 0.5734], ["C", 0.1667, 0.5, 0.559], ["C", 0.3333, 0.8333, 0.559], ["C", 0.1667, 1.0, 0.559], ["C", 0.3333, 0.3333, 0.559], ["C", 0.5, 0.6667, 0.559], ["C", 0.5, 0.1667, 0.559], ["C", 0.6667, 0.5, 0.559], ["C", 0.8333, 0.8333, 0.559], ["C", 0.6667, 1.0, 0.559], ["C", 0.8333, 0.3333, 0.559], ["C", 0.0, 0.6667, 0.559], ["C", 0.0, 0.1667, 0.559], ["Si", 0.1667, 0.5, 0.5154], ["Si", 0.3333, 0.8333, 0.5154], ["Si", 0.1667, 1.0, 0.5154], ["Si", 0.3333, 0.3333, 0.5154], ["Si", 0.5, 0.6667, 0.5154], ["Si", 0.5, 0.1667, 0.5154], ["Si", 0.6667, 0.5, 0.5154], ["Si", 0.8333, 0.8333, 0.5154], ["Si", 0.6667, 1.0, 0.5154], ["Si", 0.8333, 0.3333, 0.5154], ["Si", 0.0, 0.6667, 0.5154], ["Si", 0.0, 0.1667, 0.5154], ["C", 0.1667, 0.6667, 0.5009], ["C", 0.3333, 0.0, 0.5009], ["C", 0.1667, 0.1667, 0.5009], ["C", 0.3333, 0.5, 0.5009], ["C", 0.5, 0.8333, 0.5009], ["C", 0.5, 0.3333, 0.5009], ["C", 0.6667, 0.6667, 0.5009], ["C", 0.8333, 0.0, 0.5009], ["C", 0.6667, 0.1667, 0.5009], ["C", 0.8333, 0.5, 0.5009], ["C", 0.0, 0.8333, 0.5009], ["C", 0.0, 0.3333, 0.5009], ["Si", 0.1667, 0.6667, 0.4574], ["Si", 0.3333, 0.0, 0.4574], ["Si", 0.1667, 0.1667, 0.4574], ["Si", 0.3333, 0.5, 0.4574], ["Si", 0.5, 0.8333, 0.4574], ["Si", 0.5, 0.3333, 0.4574], ["Si", 0.6667, 0.6667, 0.4574], ["Si", 0.8333, 0.0, 0.4574], ["Si", 0.6667, 0.1667, 0.4574], ["Si", 0.8333, 0.5, 0.4574], ["Si", 0.0, 0.8333, 0.4574], ["Si", 0.0, 0.3333, 0.4574], ["C", 1.0, 0.5, 0.443], ["C", 0.1667, 0.8333, 0.443], ["C", 0.0, 0.0, 0.443], ["C", 0.1667, 0.3333, 0.443], ["C", 0.3333, 0.6667, 0.443], ["C", 0.3333, 0.1667, 0.443], ["C", 0.5, 0.5, 0.443], ["C", 0.6667, 0.8333, 0.443], ["C", 0.5, 1.0, 0.443], ["C", 0.6667, 0.3333, 0.443], ["C", 0.8333, 0.6667, 0.443], ["C", 0.8333, 0.1667, 0.443], ["Si", 1.0, 0.5, 0.3994], ["Si", 0.1667, 0.8333, 0.3994], ["Si", 0.0, 0.0, 0.3994], ["Si", 0.1667, 0.3333, 0.3994], ["Si", 0.3333, 0.6667, 0.3994], ["Si", 0.3333, 0.1667, 0.3994], ["Si", 0.5, 0.5, 0.3994], ["Si", 0.6667, 0.8333, 0.3994], ["Si", 0.5, 1.0, 0.3994], ["Si", 0.6667, 0.3333, 0.3994], ["Si", 0.8333, 0.6667, 0.3994], ["Si", 0.8333, 0.1667, 0.3994], ["C", 0.1667, 0.6667, 0.3848], ["C", 0.3333, 0.0, 0.3848], ["C", 0.1667, 0.1667, 0.3848], ["C", 0.3333, 0.5, 0.3848], ["C", 0.5, 0.8333, 0.3848], ["C", 0.5, 0.3333, 0.3848], ["C", 0.6667, 0.6667, 0.3848], ["C", 0.8333, 0.0, 0.3848], ["C", 0.6667, 0.1667, 0.3848], ["C", 0.8333, 0.5, 0.3848], ["C", 0.0, 0.8333, 0.3848], ["C", 0.0, 0.3333, 0.3848], ["H", 0.1667, 0.6667, 0.3602], ["H", 0.3333, 0.0, 0.3602], ["H", 0.1667, 0.1667, 0.3602], ["H", 0.3333, 0.5, 0.3602], ["H", 0.5, 0.8333, 0.3602], ["H", 0.5, 0.3333, 0.3602], ["H", 0.6667, 0.6667, 0.3602], ["H", 0.8333, 0.0, 0.3602], ["H", 0.6667, 0.1667, 0.3602], ["H", 0.8333, 0.5, 0.3602], ["H", 0.0, 0.8333, 0.3602], ["H", 0.0, 0.3333, 0.3602], ["Si", 0.9987, 0.4944, 0.0002], ["Si", 0.1635, 0.8303, 0.0008], ["Si", 0.9963, 0.9981, 0.0015], ["Si", 0.1655, 0.328, 0.0002], ["Si", 0.3316, 0.6632, 0.0008], ["Si", 0.3302, 0.1621, 0.9991], ["Si", 0.5005, 0.5003, 0.9992], ["Si", 0.6649, 0.829, 0.0007], ["Si", 0.4974, 0.9962, 0.9988], ["Si", 0.6637, 0.3309, 0.9987], ["Si", 0.8323, 0.6653, 0.0005], ["Si", 0.8311, 0.165, 0.9994], ["C", 0.1641, 0.6635, 0.0142], ["C", 0.3322, 0.9972, 0.014], ["C", 0.1662, 0.163, 0.0147], ["C", 0.333, 0.4978, 0.0142], ["C", 0.4977, 0.8313, 0.0142], ["C", 0.4976, 0.3306, 0.013], ["C", 0.6659, 0.664, 0.0151], ["C", 0.8306, 0.9992, 0.0146], ["C", 0.6634, 0.1645, 0.0133], ["C", 0.8315, 0.4963, 0.0136], ["C", 0.9984, 0.8312, 0.0149], ["C", 0.9985, 0.3291, 0.0146], ["Si", 0.166, 0.666, 0.058], ["Si", 0.3334, 0.9997, 0.0577], ["Si", 0.1669, 0.1661, 0.058], ["Si", 0.3337, 0.4998, 0.0578], ["Si", 0.4994, 0.8332, 0.0578], ["Si", 0.4996, 0.3327, 0.0574], ["Si", 0.6664, 0.666, 0.0581], ["Si", 0.8329, 0.0003, 0.058], ["Si", 0.6658, 0.1663, 0.0574], ["Si", 0.8325, 0.4988, 0.0576], ["Si", 0.9996, 0.8328, 0.0582], ["Si", 0.9995, 0.3322, 0.0579], ["C", 0.1667, 0.5, 0.0724], ["C", 0.3333, 0.8333, 0.0724], ["C", 0.1667, 1.0, 0.0724], ["C", 0.3333, 0.3333, 0.0724], ["C", 0.5, 0.6667, 0.0724], ["C", 0.5, 0.1667, 0.0724], ["C", 0.6667, 0.5, 0.0724], ["C", 0.8333, 0.8333, 0.0724], ["C", 0.6667, 1.0, 0.0724], ["C", 0.8333, 0.3333, 0.0724], ["C", 0.0, 0.6667, 0.0724], ["C", 0.0, 0.1667, 0.0724], ["Si", 0.1667, 0.5, 0.116], ["Si", 0.3333, 0.8333, 0.116], ["Si", 0.1667, 1.0, 0.116], ["Si", 0.3333, 0.3333, 0.116], ["Si", 0.5, 0.6667, 0.116], ["Si", 0.5, 0.1667, 0.116], ["Si", 0.6667, 0.5, 0.116], ["Si", 0.8333, 0.8333, 0.116], ["Si", 0.6667, 1.0, 0.116], ["Si", 0.8333, 0.3333, 0.116], ["Si", 0.0, 0.6667, 0.116], ["Si", 0.0, 0.1667, 0.116], ["C", 0.1667, 0.6667, 0.1306], ["C", 0.3333, 0.0, 0.1306], ["C", 0.1667, 0.1667, 0.1306], ["C", 0.3333, 0.5, 0.1306], ["C", 0.5, 0.8333, 0.1306], ["C", 0.5, 0.3333, 0.1306], ["C", 0.6667, 0.6667, 0.1306], ["C", 0.8333, 0.0, 0.1306], ["C", 0.6667, 0.1667, 0.1306], ["C", 0.8333, 0.5, 0.1306], ["C", 0.0, 0.8333, 0.1306], ["C", 0.0, 0.3333, 0.1306], ["Si", 0.1667, 0.6667, 0.1741], ["Si", 0.3333, 0.0, 0.1741], ["Si", 0.1667, 0.1667, 0.1741], ["Si", 0.3333, 0.5, 0.1741], ["Si", 0.5, 0.8333, 0.1741], ["Si", 0.5, 0.3333, 0.1741], ["Si", 0.6667, 0.6667, 0.1741], ["Si", 0.8333, 0.0, 0.1741], ["Si", 0.6667, 0.1667, 0.1741], ["Si", 0.8333, 0.5, 0.1741], ["Si", 0.0, 0.8333, 0.1741], ["Si", 0.0, 0.3333, 0.1741], ["C", 1.0, 0.5, 0.1884], ["C", 0.1667, 0.8333, 0.1884], ["C", 0.0, 0.0, 0.1884], ["C", 0.1667, 0.3333, 0.1884], ["C", 0.3333, 0.6667, 0.1884], ["C", 0.3333, 0.1667, 0.1884], ["C", 0.5, 0.5, 0.1884], ["C", 0.6667, 0.8333, 0.1884], ["C", 0.5, 1.0, 0.1884], ["C", 0.6667, 0.3333, 0.1884], ["C", 0.8333, 0.6667, 0.1884], ["C", 0.8333, 0.1667, 0.1884], ["Si", 1.0, 0.5, 0.2321], ["Si", 0.1667, 0.8333, 0.2321], ["Si", 0.0, 0.0, 0.2321], ["Si", 0.1667, 0.3333, 0.2321], ["Si", 0.3333, 0.6667, 0.2321], ["Si", 0.3333, 0.1667, 0.2321], ["Si", 0.5, 0.5, 0.2321], ["Si", 0.6667, 0.8333, 0.2321], ["Si", 0.5, 1.0, 0.2321], ["Si", 0.6667, 0.3333, 0.2321], ["Si", 0.8333, 0.6667, 0.2321], ["Si", 0.8333, 0.1667, 0.2321], ["C", 0.1667, 0.6667, 0.2466], ["C", 0.3333, 0.0, 0.2466], ["C", 0.1667, 0.1667, 0.2466], ["C", 0.3333, 0.5, 0.2466], ["C", 0.5, 0.8333, 0.2466], ["C", 0.5, 0.3333, 0.2466], ["C", 0.6667, 0.6667, 0.2466], ["C", 0.8333, 0.0, 0.2466], ["C", 0.6667, 0.1667, 0.2466], ["C", 0.8333, 0.5, 0.2466], ["C", 0.0, 0.8333, 0.2466], ["C", 0.0, 0.3333, 0.2466], ["H", 0.1667, 0.6667, 0.2712], ["H", 0.3333, 0.0, 0.2712], ["H", 0.1667, 0.1667, 0.2712], ["H", 0.3333, 0.5, 0.2712], ["H", 0.5, 0.8333, 0.2712], ["H", 0.5, 0.3333, 0.2712], ["H", 0.6667, 0.6667, 0.2712], ["H", 0.8333, 0.0, 0.2712], ["H", 0.6667, 0.1667, 0.2712], ["H", 0.8333, 0.5, 0.2712], ["H", 0.0, 0.8333, 0.2712], ["H", 0.0, 0.3333, 0.2712], ["O", 0.503, 0.5034, 0.6706], ["Zr", 0.9692, 0.6469, 0.6981], ["O", 0.6603, 0.1699, 0.9071], ["O", 0.3276, 0.1474, 0.9606], ["O", 0.7136, 0.3675, 0.7858], ["O", 0.9836, 0.2285, 0.8409], ["O", 0.2217, 0.1709, 0.7741], ["Zr", 0.4792, 0.1781, 0.9254], ["O", 0.5843, 0.5776, 0.8496], ["Zr", 0.0839, 0.1345, 0.8102], ["O", 0.4939, 0.8862, 0.7175], ["O", 0.0011, 0.5047, 0.6693], ["O", 0.4775, 0.3605, 0.8124], ["O", 0.8195, 0.1685, 0.9612], ["Y", 0.2233, 0.4721, 0.9289], ["Zr", 0.0785, 0.3947, 0.7051], ["O", 0.1093, 0.2599, 0.7302], ["Zr", 0.3147, 0.8077, 0.9318], ["O", 0.011, 0.538, 0.7305], ["O", 0.6452, 0.7078, 0.7259], ["Zr", 0.6984, 0.5143, 0.8161], ["O", 0.3069, 0.9779, 0.9127], ["O", 0.831, 0.6641, 0.9629], ["Y", 0.3472, 0.9811, 0.7003], ["Zr", 0.8244, 0.8134, 0.8684], ["O", 0.6704, 0.3363, 0.6676], ["Zr", 0.8539, 0.3478, 0.931], ["Zr", 0.498, 0.6972, 0.8699], ["O", 0.7931, 0.9819, 0.7268], ["O", 0.3288, 0.4849, 0.8818], ["O", 0.744, 0.6722, 0.7856], ["Y", 0.6286, 0.1665, 0.8528], ["O", 0.2003, 0.7628, 0.7852], ["O", 0.9761, 0.8124, 0.7244], ["O", 0.4785, 0.8196, 0.9048], ["O", 0.8671, 0.9927, 0.9011], ["O", 0.0358, 0.5019, 0.8481], ["Zr", 0.2056, 0.9911, 0.8623], ["O", 0.5379, 0.8115, 0.7821], ["O", 0.1547, 0.8184, 0.6714], ["O", 0.4513, 0.3533, 0.7391], ["O", 0.9962, 0.4785, 0.9624], ["O", 0.527, 0.0236, 0.6683], ["Zr", 0.2768, 0.3664, 0.7553], ["O", 0.1696, 0.3225, 0.9634], ["O", 0.1653, 0.8342, 0.9624], ["O", 0.4233, 0.1503, 0.8689], ["O", 0.6629, 0.8263, 0.9638], ["O", 0.6627, 0.8327, 0.6698], ["O", 0.5168, 0.3677, 0.9081], ["Zr", 0.7187, 0.828, 0.7674], ["Zr", 0.6785, 0.5547, 0.9318], ["O", 0.8665, 0.2615, 0.7245], ["O", 0.1819, 0.1317, 0.9026], ["Y", 0.4477, 0.1881, 0.7772], ["O", 0.669, 0.3741, 0.8522], ["O", 0.8362, 0.6842, 0.6686], ["Zr", 0.6932, 0.0823, 0.7038], ["O", 0.1635, 0.638, 0.9092], ["Zr", 0.5448, 0.3699, 0.6971], ["Zr", 0.0171, 0.6383, 0.8752], ["O", 0.9952, 0.9953, 0.9639], ["O", 0.4946, 0.0442, 0.8127], ["O", 0.0175, 0.8321, 0.8966], ["O", 0.6614, 0.3307, 0.9591], ["O", 0.1598, 0.349, 0.6688], ["O", 0.1997, 0.0154, 0.8162], ["O", 0.8736, 0.6707, 0.8465], ["Zr", 0.7949, 0.3821, 0.7438], ["O", 0.8305, 0.1624, 0.6682], ["O", 0.492, 0.9914, 0.9598], ["O", 0.3233, 0.6623, 0.9625], ["O", 0.3065, 0.0033, 0.7466], ["O", 0.0057, 0.9947, 0.8513], ["O", 0.755, 0.505, 0.7161], ["Zr", 0.4691, 0.6986, 0.7038], ["O", 0.0047, 0.3196, 0.9066], ["O", 0.6725, 0.6991, 0.9032], ["O", 0.2298, 0.262, 0.8486], ["Y", 0.1061, 0.8942, 0.7708], ["O", 0.677, 0.8648, 0.8524], ["O", 0.9252, 0.9724, 0.7856], ["Zr", 0.1803, 0.4456, 0.8391], ["Zr", 0.1141, 0.9688, 0.934], ["O", 0.2923, 0.5354, 0.7259], ["O", 0.3531, 0.6641, 0.8354], ["Zr", 0.3796, 0.8268, 0.8049], ["O", 0.5973, 0.2037, 0.7256], ["O", 0.2024, 0.8094, 0.856], ["O", 0.987, 0.9933, 0.6689], ["O", 0.513, 0.5073, 0.9615], ["O", 0.182, 0.3805, 0.7962], ["O", 0.3404, 0.6757, 0.6682], ["Y", 0.6895, 0.9715, 0.9301], ["Zr", 0.4481, 0.3592, 0.8608], ["O", 0.3653, 0.1794, 0.6727], ["Zr", 0.8404, 0.8613, 0.6985], ["Zr", 0.0276, 0.1645, 0.882], ["O", 0.8413, 0.5089, 0.9089]]}, "definitions": "The barrier for holes is the channel's valence edge less the insulator's, and that for electrons is the insulator's conduction edge less the channel's. By our own rule, the glass's valence edge passes over one filled level for every 20 anions, which in oxides usually puts it 0.2 to 0.7 eV under the highest, and with nitrogen can put it further. Its conduction edge passes over up to as many empty levels that are spread over fewer than ten atoms.", "run_times": ["r²SCAN and HSE06 on the channel's crystal (8 atoms): 8 s on 16 vCPUs (Intel Xeon).", "melt, quench and vibrations of the glass with PET-MAD, 6 runs (87 atoms): 726 to 2,023 s each on 4 vCPUs (AMD EPYC, Intel Xeon).", "r²SCAN relaxation of the glass in the DFT code, 6 runs (87 atoms): 100 to 357 s each on 16 vCPUs (AMD EPYC, Intel Xeon).", "levels of the glass in the DFT code, once with HSE06 and twice with dielectric-dependent PBE0, 6 runs (87 atoms): 132 to 382 s each on 16 vCPUs (AMD EPYC).", "melt and quench of the insulator on the channel with PET-MAD, 10 runs (267 atoms): 751 to 1,616 s each on 16 vCPUs (AMD EPYC, Intel Xeon).", "r²SCAN relaxation of the stack in the DFT code, 10 runs (363 atoms): 174 to 287 s each on 16 vCPUs (AMD EPYC, Intel Xeon)."]}